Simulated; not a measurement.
{"formula": "NbO2", "space_group": "P2_1/c", "property": "infrared spectrum", "method": {"name": "r²SCAN, from the harmonic vibrations at Γ and the Born charges", "program": "dft", "known_error": "In our tests of r²SCAN on 200 measured infrared and Raman lines of 41 crystals, half of the frequencies were within 1.6% and nine in ten within 7%, soft ones worst, but no intensity was compared with a measurement."}, "notes": ["By symmetry, the optical modes are 9Ag + 9Bg, seen in Raman spectra alone; and 8Au + 7Bu, seen in infrared spectra alone.", "Only a few kinds of bond are examined in naming a mode's motion, so it may also stretch others.", "The lines are at their harmonic, transverse frequencies. Stability away from Γ wasn't calculated. Intensities are areas, averaged over directions and for a mole of the formula as it's written. A relative one has the largest as 100, and is null where symmetry forbids the line. Brackets give the direction of the field that is absorbed. Only the main shares of the kinetic energy are given."], "caution": "Some of these results are doubtful; see the notes after them.", "structure": {"cell": {"a": 5.692, "b": 4.845, "c": 5.7, "beta": 116.53}, "sites": [["Nb", "4e", 0.2309, 0.0227, 0.2156], ["O", "4e", 0.1242, 0.7281, 0.404], ["O", "4e", 0.4045, 0.1997, 0.6083]], "relaxed_in": "r²SCAN", "starting_structure": "a calculated one from the Open Quantum Materials Database"}, "values": {"infrared_active_lines": 15, "strongest_line_cm-1": 570, "its_intensity_km_per_mol": 1148, "total_intensity_km_per_mol": 4440, "highest_polar_longitudinal_frequency_cm-1": 745, "lines": [{"frequency_cm-1": 127, "symmetry": "Ag", "relative_intensity": null, "raman_active": true, "kinetic_energy": "O 94%"}, {"frequency_cm-1": 131, "symmetry": "Au (∥ b)", "relative_intensity": 0, "raman_active": false, "kinetic_energy": "Nb 88%"}, {"frequency_cm-1": 156, "symmetry": "Ag", "relative_intensity": null, "raman_active": true, "kinetic_energy": "Nb 79%, O 21%"}, {"frequency_cm-1": 163, "symmetry": "Bg", "relative_intensity": null, "raman_active": true, "kinetic_energy": "Nb 90%"}, {"frequency_cm-1": 195, "symmetry": "Bg", "relative_intensity": null, "raman_active": true, "kinetic_energy": "Nb 86%"}, {"frequency_cm-1": 206, "symmetry": "Ag", "relative_intensity": null, "raman_active": true, "kinetic_energy": "Nb 91%"}, {"frequency_cm-1": 215, "symmetry": "Bg", "relative_intensity": null, "raman_active": true, "kinetic_energy": "O 86%"}, {"frequency_cm-1": 220, "symmetry": "Bu (⊥ b)", "relative_intensity": 33, "raman_active": false, "kinetic_energy": "O 87%"}, {"frequency_cm-1": 222, "symmetry": "Au (∥ b)", "relative_intensity": 48, "raman_active": false, "kinetic_energy": "O 58%, Nb 42%"}, {"frequency_cm-1": 257, "symmetry": "Au (∥ b)", "relative_intensity": 3, "raman_active": false, "kinetic_energy": "O 81%, Nb 19%"}, {"frequency_cm-1": 277, "symmetry": "Ag", "relative_intensity": null, "raman_active": true, "kinetic_energy": "O 91%"}, {"frequency_cm-1": 282, "symmetry": "Bu (⊥ b)", "relative_intensity": 17, "raman_active": false, "kinetic_energy": "Nb 63%, O 37%"}, {"frequency_cm-1": 288, "symmetry": "Bu (⊥ b)", "relative_intensity": 14, "raman_active": false, "kinetic_energy": "O 93%"}, {"frequency_cm-1": 296, "symmetry": "Au (∥ b)", "relative_intensity": 0, "raman_active": false, "kinetic_energy": "O 64%, Nb 36%"}, {"frequency_cm-1": 331, "symmetry": "Bg", "relative_intensity": null, "raman_active": true, "kinetic_energy": "Nb 93%"}, {"frequency_cm-1": 340, "symmetry": "Bu (⊥ b)", "relative_intensity": 50, "raman_active": false, "kinetic_energy": "O 51%, Nb 49%", "motion": "stretches Nb–O"}, {"frequency_cm-1": 345, "symmetry": "Ag", "relative_intensity": null, "raman_active": true, "kinetic_energy": "Nb 84%, O 16%"}, {"frequency_cm-1": 392, "symmetry": "Ag", "relative_intensity": null, "raman_active": true, "kinetic_energy": "O 92%", "motion": "stretches Nb–O"}, {"frequency_cm-1": 412, "symmetry": "Bg", "relative_intensity": null, "raman_active": true, "kinetic_energy": "O 99%"}, {"frequency_cm-1": 428, "symmetry": "Bg", "relative_intensity": null, "raman_active": true, "kinetic_energy": "O 100%"}, {"frequency_cm-1": 431, "symmetry": "Au (∥ b)", "relative_intensity": 0, "raman_active": false, "kinetic_energy": "O 89%", "motion": "stretches Nb–O"}, {"frequency_cm-1": 434, "symmetry": "Bu (⊥ b)", "relative_intensity": 2, "raman_active": false, "kinetic_energy": "O 94%"}, {"frequency_cm-1": 450, "symmetry": "Au (∥ b)", "relative_intensity": 0, "raman_active": false, "kinetic_energy": "O 82%, Nb 18%"}, {"frequency_cm-1": 458, "symmetry": "Ag", "relative_intensity": null, "raman_active": true, "kinetic_energy": "O 93%"}, {"frequency_cm-1": 459, "symmetry": "Bg", "relative_intensity": null, "raman_active": true, "kinetic_energy": "O 91%"}, {"frequency_cm-1": 563, "symmetry": "Au (∥ b)", "relative_intensity": 95, "raman_active": false, "kinetic_energy": "O 93%", "motion": "stretches Nb–O"}, {"frequency_cm-1": 570, "symmetry": "Bu (⊥ b)", "relative_intensity": 100, "raman_active": false, "kinetic_energy": "O 93%", "motion": "stretches Nb–O"}, {"frequency_cm-1": 579, "symmetry": "Bg", "relative_intensity": null, "raman_active": true, "kinetic_energy": "O 95%", "motion": "stretches Nb–O"}, {"frequency_cm-1": 589, "symmetry": "Ag", "relative_intensity": null, "raman_active": true, "kinetic_energy": "O 88%", "motion": "stretches Nb–O"}, {"frequency_cm-1": 641, "symmetry": "Ag", "relative_intensity": null, "raman_active": true, "kinetic_energy": "O 97%", "motion": "stretches Nb–O"}, {"frequency_cm-1": 698, "symmetry": "Bu (⊥ b)", "relative_intensity": 14, "raman_active": false, "kinetic_energy": "O 94%", "motion": "stretches Nb–O"}, {"frequency_cm-1": 707, "symmetry": "Au (∥ b)", "relative_intensity": 10, "raman_active": false, "kinetic_energy": "O 95%", "motion": "stretches Nb–O"}, {"frequency_cm-1": 769, "symmetry": "Bg", "relative_intensity": null, "raman_active": true, "kinetic_energy": "O 98%", "motion": "stretches Nb–O"}]}, "ground_state": {"method": "r²SCAN", "program": "dft", "energy_above_hull_meV_per_atom": 0, "magnetic_order": "none"}, "notes_on_the_results": {"notes": ["The second strongest line, at 563 cm⁻¹, is 95% as strong as the strongest, so a small error could make them change places.", "The Born charges, as means over directions and each element's atoms, are 5.05 for Nb and −2.53 for O. A line's dipole needn't follow from the mean Born charges, since their principal values run from 2.38 to 8.17 for Nb and from −4.55 to −0.35 for O.", "The remaining notes are on the crystal's structure and ground state.", "In r²SCAN, a gap as narrow as this crystal's is often half the real one, or less."]}, "run_times": {"this_property": ["r²SCAN DFPT Γ-point phonons, permittivity and Born charges with their ground state (12 atoms, 160 k-points, further k-points of its own for the field's response): 63 s on 16 vCPUs (AMD EPYC)."]}}